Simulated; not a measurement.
{"material": "amorphous Ge₃₀Te₃₈Se₃₂", "nominal_atomic_percent": {"Ge": 30.0, "Se": 32.0, "Te": 38.0}, "how_its_cells_were_made": "A learned potential (a NEP) cooled 6 melts of about 100 atoms (starting temperature 1200 K) at 0.7 K/ps, under 0.3 GPa, and another, PET-MAD, annealed them. VASP, in r²SCAN+rVV10 without spin, then relaxed each glass's atoms and volume at 0 K. The melts were cooled under a load, which was chosen to bring six trial glasses near their measured densities. So fast a quench leaves more disorder than a real glass has, and the composition may really crystallise or unmix.", "cell": "Number 3 of 6. One cell's values scatter about the glass's.", "atoms_in_the_cell": {"Ge": 30, "Se": 32, "Te": 38}, "structure": {"method": "A learned potential's quench, last relaxed in r²SCAN+rVV10 by our DFT code.", "cubic_cell_side_angstrom": 14.874, "positions_angstrom": {"Ge": [[14.26, 4.8, 13.31], [13.61, 11.12, 14.87], [10.72, 1.16, 1.69], [1.14, 0.65, 4.3], [13.32, 9.12, 7.35], [14.21, 2.45, 1.39], [12.18, 0.33, 9.59], [6.7, 11.32, 14.62], [3.27, 1.56, 5.24], [3.04, 11.73, 13.83], [13.54, 8.36, 12.48], [5.21, 11.47, 10.86], [2.85, 13.22, 6.4], [10.1, 12.43, 1.69], [0.69, 1.75, 11.28], [10.6, 10.52, 5.43], [12.48, 2.13, 7.9], [6.59, 7.6, 1.79], [1.63, 7.88, 8.43], [4.8, 6.68, 11.04], [9.07, 3.35, 7.82], [3.87, 9.04, 2.32], [0.87, 9.76, 2.5], [5.65, 12.13, 7.02], [5.13, 14.28, 12.96], [14.21, 1.97, 5.35], [7.77, 9.08, 7.37], [6.54, 5.96, 8.26], [0.79, 6.77, 4.98], [3.47, 2.83, 12.14]], "Se": [[3.01, 8.43, 10.25], [11.28, 4.19, 7.81], [3.45, 13.19, 11.62], [13.66, 3.08, 11.74], [2.64, 10.19, 4.0], [0.48, 0.45, 2.03], [0.7, 4.1, 0.32], [14.27, 11.6, 2.24], [4.67, 4.92, 9.22], [14.68, 3.0, 7.44], [14.76, 6.36, 9.09], [12.44, 1.67, 0.07], [11.08, 14.12, 3.09], [7.61, 4.71, 6.55], [12.97, 10.55, 5.53], [7.89, 13.05, 1.31], [2.34, 2.91, 10.04], [12.32, 0.7, 5.96], [2.2, 9.24, 0.58], [7.2, 10.77, 5.81], [13.31, 8.76, 14.84], [2.66, 7.3, 6.32], [3.07, 0.52, 7.38], [1.97, 1.28, 13.22], [4.77, 13.0, 5.01], [5.83, 7.8, 6.98], [4.44, 6.73, 2.4], [14.5, 7.83, 3.2], [0.6, 9.94, 7.74], [6.08, 9.93, 2.28], [8.13, 3.42, 10.03], [0.83, 13.29, 5.14]], "Te": [[8.28, 6.72, 10.1], [6.4, 1.05, 7.31], [10.58, 3.27, 3.25], [4.21, 14.05, 0.55], [5.8, 1.69, 12.06], [8.77, 9.55, 14.11], [1.73, 4.65, 3.77], [13.29, 3.79, 3.56], [11.35, 12.31, 14.27], [9.56, 12.29, 7.13], [10.01, 10.11, 2.91], [0.76, 6.76, 12.16], [0.41, 12.12, 13.17], [9.91, 8.11, 6.27], [4.51, 1.94, 1.38], [7.19, 4.24, 2.2], [3.82, 5.16, 13.16], [3.09, 4.01, 6.09], [13.63, 6.49, 6.7], [3.43, 11.31, 8.15], [11.8, 12.76, 8.75], [8.4, 6.48, 3.24], [8.54, 1.12, 0.26], [7.25, 12.87, 12.33], [5.51, 1.39, 3.86], [13.46, 10.53, 11.06], [7.92, 9.5, 9.94], [8.49, 3.87, 14.63], [7.18, 7.28, 14.16], [11.61, 9.23, 9.31], [6.59, 13.71, 8.92], [9.07, 1.09, 6.61], [4.52, 9.7, 12.78], [11.5, 6.92, 11.76], [10.2, 3.26, 11.54], [10.52, 0.56, 11.6], [14.67, 14.54, 10.03], [11.88, 5.46, 14.1]]}}, "density": {"method": "The volume that VASP's r²SCAN+rVV10 gave after the learned potential's quench.", "known_error": "It was about 4% under the measured density in 32 chalcogenide glasses and films.", "g_per_cm3": 4.82}, "thermal_conductivity": {"method": "Calculated by the harmonic theory of Allen and Feldman, in r²SCAN+rVV10 without spin, by our plane-wave PAW DFT code. That relaxed the cell's atoms again at its volume, to 0.003 eV/Å, and found its force constants by perturbation theory, at 300 eV and Γ. They were interpolated to 4×4×4 wavevectors, with the long-ranged forces of the Born charges. A mode's diffusivity sums its couplings to the others by the heat flux, and we gave that sum's delta function a Gaussian's standard deviation of 0.34 meV, which is four spacings of the lower half of the modes. The modes have Bose–Einstein statistics, and the structure is frozen at every temperature. Anharmonicity, the long free paths of sound waves, any electrons' heat and a film's interfaces are left out.", "known_error": "It usually reads low, and it failed its check on changes. For about 35 chalcogenide glasses and films at room temperature, it gave a median of about 0.75 of the measured value, and 0.6 to 1.15 for eight in ten. Most bulk selenides read about 0.7, as did Ge₂Sb₂Te₅, the best-measured film, while one laboratory's films and two Te-rich glasses mostly read high. It followed the changes among bulk Ge–Ga–Se glasses, but among like tellurides it did worse than assuming none. Other temperatures are unchecked, and many such glasses soften or crystallise below 600 K.", "at_300_k_w_per_m_k": 0.127, "along_x_y_and_z_at_300_k_w_per_m_k": [0.134, 0.135, 0.111], "by_temperature_w_per_m_k": {"100 K": 0.117, "150 K": 0.123, "200 K": 0.125, "250 K": 0.126, "300 K": 0.127, "400 K": 0.127, "500 K": 0.128, "600 K": 0.128}}, "dielectric_response": {"method": "Perturbation theory in r²SCAN+rVV10 by our DFT code, on one shifted k-point, with the ions' part from the harmonic modes at Γ. One soft mode can dominate that part in a cell.", "known_error": "These weren't checked against measurements, and defect levels in a quenched cell's gap can inflate them. In 99 chalcogenide cells the electronic constant was a median 6% above that of a method in VASP, and the static one 9%. In this cell, the program warned that the k-points may be too few for this response.", "electronic_dielectric_constant": 10.5, "static_dielectric_constant": 16.5, "mean_born_charges_e": {"Ge": 2.28, "Se": -1.52, "Te": -0.51}}, "run_times": ["r²SCAN+rVV10 relaxation, perturbation theory with a field and Allen–Feldman sums in our DFT code (100 atoms): 2,946 s on 16 vCPUs (AMD EPYC)."]}